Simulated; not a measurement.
{"formula": "C11H15Cl2NO6", "space_group": "P-1", "property": "orbital make-up of the electronic states", "method": {"name": "r²SCAN+rVV10, with Löwdin's projections of the states", "program": "our DFT code", "known_error": "In our tests on 61 crystals, our DFT code and VASP agreed within 0.05 eV on a centre and 1 point on a share nine times in ten, but another choice of orbitals often changes a share by 10 to 60% of itself, and typically moves a centre by 0.1 eV, or by 0.3 for an early metal's d and 0.7 for a metal's p."}, "notes": ["Our DFT code projects the states on free atoms' orbitals, made orthogonal by Löwdin's method, and our own script averages over energy, so counts and shares are approximate.", "A shell's centre is the mean energy of the middle 80% of its filled states, over all its element's atoms, and its marks are the means around their 10% and 90% points. Its count includes its share of the bonds, so a formally empty shell has one too.", "Energies are from the valence-band top, and states are counted down to −12 eV. A shell may have gaps between its marks, so its centre is a mean and needn't be a level. Weight in a distant band can pull a mark far out, and the centre too.", "The shares of the highest filled and the lowest empty state are means over any states that are degenerate with them. Those within 0.3 eV can differ, since a flatter band nearby can outweigh that state.", "The rest of the states lies in shells that aren't named, such as most elements' outer s, or in no orbital, as between the atoms."], "caution": "Some of these results are doubtful; see the notes after them.", "structure": {"cell": {"a": 8.997, "b": 9.291, "c": 9.863, "alpha": 109.26, "beta": 106.96, "gamma": 110.44}, "sites": [["C", "2i", 0.0129, 0.1466, 0.2339], ["C", "2i", 0.205, 0.7593, 0.2309], ["C", "2i", 0.2617, 0.672, 0.302], ["C", "2i", 0.296, 0.5809, 0.7245], ["C", "2i", 0.2991, 0.6893, 0.8794], ["C", "2i", 0.3291, 0.9116, 0.2381], ["C", "2i", 0.3907, 0.3297, 0.1094], ["C", "2i", 0.4055, 0.2284, 0.9636], ["C", "2i", 0.4204, 0.1267, 0.609], ["C", "2i", 0.4567, 0.7275, 0.3859], ["C", "2i", 0.4694, 0.0263, 0.6741], ["H", "2i", 0.0149, 0.0232, 0.1947], ["H", "2i", 0.0532, 0.8447, 0.8727], ["H", "2i", 0.0596, 0.848, 0.6943], ["H", "2i", 0.1666, 0.6329, 0.8712], ["H", "2i", 0.2013, 0.4653, 0.3326], ["H", "2i", 0.2126, 0.5855, 0.6225], ["H", "2i", 0.2685, 0.2783, 0.4063], ["H", "2i", 0.2501, 0.4452, 0.6995], ["H", "2i", 0.2576, 0.2643, 0.098], ["H", "2i", 0.3425, 0.8242, 0.9002], ["H", "2i", 0.3202, 0.2256, 0.8572], ["H", "2i", 0.3624, 0.0925, 0.9397], ["H", "2i", 0.4255, 0.4623, 0.1289], ["H", "2i", 0.4864, 0.5787, 0.6447], ["H", "2i", 0.4768, 0.2206, 0.2477], ["O", "2i", 0.1479, 0.5347, 0.2975], ["O", "2i", 0.1915, 0.2911, 0.3233], ["O", "2i", 0.2866, 0.9964, 0.1774], ["O", "2i", 0.3653, 0.8929, 0.668], ["O", "2i", 0.4164, 0.6911, 0.0139], ["O", "2i", 0.4948, 0.6365, 0.4456], ["N", "2i", 0.4817, 0.6557, 0.7439], ["Cl", "2i", 0.0204, 0.3153, 0.8723], ["Cl", "2i", 0.1974, 0.0695, 0.524]], "relaxed_in": "r²SCAN+rVV10", "starting_structure": "a measured one from the Crystallography Open Database"}, "values": {"filled_shells": {"C 2p": {"electrons_per_atom": 2.5, "centre_eV": -5.94, "lower_mark_eV": -9.5, "upper_mark_eV": -2.0}, "H 1s": {"electrons_per_atom": 0.6, "centre_eV": -5.9, "lower_mark_eV": -9.7, "upper_mark_eV": -2.8}, "O 2p": {"electrons_per_atom": 4.5, "centre_eV": -4.23, "lower_mark_eV": -8.1, "upper_mark_eV": -1.3}, "N 2p": {"electrons_per_atom": 3.3, "centre_eV": -7.75, "lower_mark_eV": -10.4, "upper_mark_eV": -4.4}, "Cl 3p": {"electrons_per_atom": 5.1, "centre_eV": -3.64, "lower_mark_eV": -6.8, "upper_mark_eV": -1.7}}, "shares_within_0.3_eV_of_the_valence_band_top_percent": {"C 2p": 52, "O 2p": 25, "Cl 3p": 21, "the rest": 2}, "shares_within_0.3_eV_of_the_conduction_band_bottom_percent": {"C 2p": 53, "O 2p": 44, "Cl 3p": 1, "the rest": 3}, "shares_of_the_highest_filled_state_percent": {"C 2p": 51, "O 2p": 24, "Cl 3p": 23, "the rest": 2}, "shares_of_the_lowest_empty_state_percent": {"C 2p": 51, "O 2p": 45, "H 1s": 1, "the rest": 3}}, "ground_state": {"method": "r²SCAN+rVV10", "program": "our DFT code", "energy_above_hull_meV_per_atom": 274, "magnetic_order": "none"}, "notes_on_the_results": {"notes": ["What a shell has below the lowest energy that is counted, as in the 2s bands of N, O and F, is left out, so its count can be short. That limit may run through a band here, so the marks and centres of N 2p may depend on it.", "The remaining notes are on the crystal's structure and ground state.", "In our tests on crystals of molecules, so narrow a gap in r²SCAN+rVV10 was typically 25 to 40% narrower than HSE06's, which may itself be too narrow."]}, "run_times": {"this_property": ["Our DFT code, r²SCAN+rVV10 single point with density of states (70 atoms, 48 k-points, 392-point k-mesh for the density of states): 3.3 min on 16 vCPUs (Intel Xeon)."]}}